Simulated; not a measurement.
{"formula": "Fe4N", "space_group": "Pm-3m", "property": "relaxed structure and ground state", "method": {"name": "r²SCAN", "program": "ABINIT 10.8.3", "in_general": "The crystal is relaxed with density functional theory in ABINIT, a plane-wave PAW code, using r²SCAN, a meta-GGA functional, with spin. DFT starts from a learned potential's guess (PET-MAD or PET-OMat) where that lies near the starting structure, and from the starting structure too where the guess goes far. A few collinear magnetic orders are tried wherever a moment survives, and the relaxation keeps the starting symmetry unless such an order lowers it. All this is at 0 K, for perfectly ordered crystals, without zero-point energy, spin–orbit coupling, a Hubbard U or long-range dispersion forces. ABINIT's PAW files are the JTH set, which was made with PBE.", "caveats": ["In our tests r²SCAN made most magnetic metals' net moments too large, a few by over half. A weak moment can be several times too large, and even a large one may not be real.", "With this program's PAW files, the formation energies of some oxides, nitrides and fluorides lay 0.04 to 0.07 eV per atom from another program's in tests.", "This is the accepted structure, with N in an octahedron of Fe. It has also been described in P-43m."]}, "notes": ["In our tests r²SCAN made most magnetic metals' net moments too large, a few by over half. A weak moment can be several times too large, and even a large one may not be real."], "structure": {"cell": {"a": 3.794}, "sites": [["Fe", "1a", 0, 0, 0], ["Fe", "3c", 0, 0.5, 0.5], ["N", "1b", 0.5, 0.5, 0.5]], "relaxed_in": "r²SCAN", "starting_structure": "a calculated one from the Alexandria database", "before_relaxation": {"space_group": "Pm-3m", "cell": {"a": 3.793}, "sites": [["Fe", "1a", 0, 0, 0], ["Fe", "3c", 0, 0.5, 0.5], ["N", "1b", 0.5, 0.5, 0.5]]}}, "values": {"volume_Å3_per_atom": 10.92, "density_g_per_cm3": 7.22, "formation_energy_eV_per_atom": -0.049, "band_gap_eV": 0.0, "magnetic_order": "ferromagnetic", "net_spin_moment_μB_per_formula_unit": 10.88, "largest_atomic_spin_moment_μB": 3.12}, "notes_on_the_results": {"notes": ["Relaxed Fe₄N: space group Pm-3m, 5 atoms in the primitive cell, 10.92 Å³ per atom, 7.22 g/cm³", "Neighbours: Fe1 has 12 Fe at 2.68 Å [cuboctahedron]. Fe2 has 2 N at 1.90 Å (180° apart) and 12 Fe at 2.68 Å. N has 6 Fe at 1.90 Å [NFe₆ octahedron].", "Formation energy: −0.049 eV per atom, from ferromagnetic bcc Fe (space group Im-3m) and N₂ molecules.", "Magnetism: ferromagnetic, with a net moment of 10.88 μB per formula unit (μ₀M = 2.322 T). The pairs that N bridges at over 140° are Fe–N–Fe at 3.79 Å (180°). The moments within atomic spheres, whose radii are about 0.4 of each atom's shortest bond and so grow with it, are Fe1 3.12, Fe2 2.50, N 0.07 μB.", "This is the lowest state found from ten collinear starts (one more did not converge). On the structure relaxed from parallel spins, rougher runs with fewer k-points give the states these energies in meV per Fe, by the share of pairs that are opposed: parallel, 0; 1/3 of Fe1–Fe2 at 2.68 Å, 2/3 of Fe2–Fe2 at 2.68 Å and none of bridged Fe2–Fe2 at 3.79 Å, +115; 1/3 of Fe1–Fe2 at 2.68 Å, 2/3 of Fe2–Fe2 at 2.68 Å and 1/3 of bridged Fe2–Fe2 at 3.79 Å, +135; half of Fe1–Fe2 at 2.68 Å, half of Fe2–Fe2 at 2.68 Å and all of bridged Fe2–Fe2 at 3.79 Å, +224. With each relaxed and with the full k-points, the best other state (1/4 of Fe1–Fe2 at 2.68 Å, 1/4 of Fe2–Fe2 at 2.68 Å and half of bridged Fe2–Fe2 at 3.79 Å) lies 88 meV per Fe higher. The best other state turns over less often than the simplest orders do, as with two layers up and two down, or unevenly, as with one spin in four. None of those simplest orders was found below the state without moments, which lies at +943 meV per Fe with the full k-points. The list leaves out further states, from +137 up.", "Band gap (r²SCAN): none, so it is a metal. The density of states at the Fermi level, averaged over about 0.1 eV, is 0.47 per eV per atom. Its spin polarisation is 61%, in favour of the minority spin."]}, "run_times": {"this_calculation": ["The learned potential PET-OMat, first guess at the structure, which DFT may not use (5 atoms): 9 s on 4 vCPUs (AMD EPYC).", "ABINIT, r²SCAN single point, 18 runs: from 78 s (5 atoms, 500 k-points, light settings) to 2.0 h (10 atoms, 216 k-points, spin-polarised, light settings) on 16 vCPUs, summing to 9.4 h.", "The learned potential PET-OMat, finite-difference Hessian to precondition DFT's relaxation, 9 runs: from 7 s (5 atoms) to 12 s (20 atoms) on 4 vCPUs (AMD EPYC), summing to 89 s.", "ABINIT, r²SCAN relaxation, 10 runs: from 3.9 min (5 atoms, 864 k-points, 4 steps) to 2.4 h (20 atoms, 256 k-points, spin-polarised, 2 steps) on 16 vCPUs, summing to 8.3 h.", "ABINIT, r²SCAN single point, with its SCF unconverged, 5 runs (5 atoms, spin-polarised): from 41 min (864 k-points) to 80 min (500 k-points, light settings) on 16 vCPUs (AMD EPYC), summing to 4.7 h.", "ABINIT, check of an input that wasn't run, unfinished, 3 runs: 1 to 2 s each on 16 vCPUs (AMD EPYC), summing to 5 s.", "ABINIT, r²SCAN single point with band energies (5 atoms, 864 k-points, bands at 85 k-points, spin-polarised): 4.2 min on 16 vCPUs (AMD EPYC).", "Together these used 361 vCPU-hours."]}}